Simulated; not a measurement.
{"series": "dissociative adsorption, as the site's atoms change (reaction: GaCl₃(g) → GaCl₂* + Cl*; crystal: Si; face: (001)-2×1; cover of the other sites: H; site: the two atoms of one dimer)", "what_changes": "the site's atoms", "about": "These values are gathered from the members' own records, and the series may have further members that aren't given here. A pair of members is compared in the methods that have both. The methods disagree on it if two put it in opposite orders, each by more than any stated margin, and it's otherwise too close to tell if one is within that margin. Signs are counted likewise. A percentage is null where the mean size is within the margin. Agreement between methods doesn't show that they're right.", "quantities": [{"quantity": "the reaction energy, in eV", "methods_and_checks": [{"for": ["at the two atoms of one dimer (bare Ge and bare Ge)", "at the two atoms of one dimer (bare Si and bare Ge)"], "about": "Plane-wave PAW DFT on slabs in the DFT code, with no zero-point terms. A learned potential proposed the structures, r²SCAN+rVV10 converged them, and any other method is a single point on those. This sort of step missed our check against measurements. Against 3 measured activation energies of hydrides' and HCl's sticking on Si(001) and Ge(001), with zero-point terms added and the lowest of our mechanisms for each, r²SCAN+rVV10 was off by 0.33 eV on average (98% of their mean size), and too low in each. On the same structures the error was 0.26 eV (77%) in HSE06-D3(BJ), 0.21 eV (62%) in rev-vdW-DF2, 0.19 eV (57%) in RPBE. An apparent activation energy of sticking is only a rough measure of the saddle's energy from the gas. RPBE has no dispersion term, so can put a state that dispersion binds, as it does a large adsorbed molecule, far too high. The methods' agreement is therefore also counted without it."}, {"for": ["at the two atoms of one dimer (bare Si and bare Si)"], "about": "Plane-wave PAW DFT on slabs in the DFT code, with no zero-point terms. A learned potential proposed the structures, r²SCAN+rVV10 converged them, and any other method is a single point on those. This sort of step missed our check against measurements. Against 3 measured activation energies of hydrides' and HCl's sticking on Si(001) and Ge(001), with zero-point terms added and the lowest of our mechanisms for each, r²SCAN+rVV10 was off by 0.33 eV on average (98% of their mean size), and too low in each. On the same structures the error was 0.26 eV (77%) in HSE06-D3(BJ), 0.21 eV (62%) in rev-vdW-DF2, 0.19 eV (57%) in RPBE. An apparent activation energy of sticking is only a rough measure of the saddle's energy from the gas. RPBE has no dispersion term, so can put a state that dispersion binds, as it does a large adsorbed molecule, far too high. The methods' agreement is therefore also counted without it. A value “on a cluster” is a hybrid's on the slab, corrected to the named method on a cluster that is cut from it, and so isn't independent of that hybrid's."}], "members": [{"member": "at the two atoms of one dimer (bare Ge and bare Ge)", "r²SCAN+rVV10": -2.17, "HSE06-D3(BJ)": -2.36, "rev-vdW-DF2": -1.95, "RPBE": -1.29, "ωB97M-V": -2.29}, {"member": "at the two atoms of one dimer (bare Si and bare Ge)", "note": "Its own record lists a doubt.", "r²SCAN+rVV10": -2.63, "HSE06-D3(BJ)": -2.77, "rev-vdW-DF2": -2.39, "RPBE": -1.7, "ωB97M-V": -2.77}, {"member": "at the two atoms of one dimer (bare Si and bare Si)", "note": "Its own record lists a doubt. A deeper minimum, in which a bond had already parted, isn't counted.", "r²SCAN+rVV10": -2.85, "HSE06-D3(BJ)": -2.99, "rev-vdW-DF2": -2.67, "RPBE": -2.0, "ωB97M-V on a cluster": -2.96}], "agreement": {"margin": 0.03, "all methods but RPBE and ωB97M-V on a cluster": {"on_each_member's_sign": {"agree": 3, "disagree": 0}, "on_each_pair's_order": {"agree": 3, "disagree": 0}}, "all methods": {"on_each_member's_sign": {"agree": 3, "disagree": 0}, "on_each_pair's_order": {"agree": 3, "disagree": 0}}, "HSE06-D3(BJ) against r²SCAN+rVV10": {"on_each_member's_sign": {"agree": 3, "disagree": 0}, "on_each_pair's_order": {"agree": 3, "disagree": 0}, "mean_difference": -0.157, "mean_absolute_difference_as_percent_of_the_mean_size": 6.1, "mean_absolute_difference_in_changes_between_members_as_percent_of_their_mean_size": 7.4}, "rev-vdW-DF2 against r²SCAN+rVV10": {"on_each_member's_sign": {"agree": 3, "disagree": 0}, "on_each_pair's_order": {"agree": 3, "disagree": 0}, "mean_difference": 0.213, "mean_absolute_difference_as_percent_of_the_mean_size": 8.4, "mean_absolute_difference_in_changes_between_members_as_percent_of_their_mean_size": 8.8}, "ωB97M-V against r²SCAN+rVV10": {"on_each_member's_sign": {"agree": 2, "disagree": 0}, "on_each_pair's_order": {"agree": 1, "disagree": 0}, "mean_difference": -0.13, "mean_absolute_difference_as_percent_of_the_mean_size": 5.4, "mean_absolute_difference_in_changes_between_members_as_percent_of_their_mean_size": 4.3}, "RPBE against r²SCAN+rVV10": {"on_each_member's_sign": {"agree": 3, "disagree": 0}, "on_each_pair's_order": {"agree": 3, "disagree": 0}, "mean_difference": 0.887, "mean_absolute_difference_as_percent_of_the_mean_size": 34.8, "mean_absolute_difference_in_changes_between_members_as_percent_of_their_mean_size": 11.8}}}]}